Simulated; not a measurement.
{"step": "Al(C2H5)3* + CuI* → Al(C2H5)3I* + Cu*", "face": "η₂-CuAl(001)", "about": "Part of a network of reactions for the thermal atomic layer deposition of CuAl on itself. The slab was cut from the crystal at rev-vdW-DF2's lattice (a = 12.064, b = 4.085, c = 6.914 Å), and is 11.3 Å thick, with its lowest 70% of atoms held and Al and Cu outermost. That cell is monoclinic, with β = 124.9°. In rev-vdW-DF2 it had the lowest surface energy of 43 endings of 6 low-index faces that aren't polar, each in its smallest cell, at chemical potentials midway between those of the film's equilibria with its two neighbouring solids. In rev-vdW-DF2's tests of this slab with Cl, CO and an adatom, a finer k-mesh than the energies' moved an energy of adsorption by up to 0.02 eV (1.6%), a wider cell (where the site was the same) by 0.01 eV (1.1%), and more held layers by 0.05 eV (3.6%), where the percentages are of those energies' mean size. The film is taken to be this form of the crystal, though it may grow in another, or be amorphous.", "method": "Plane-wave PAW DFT in our DFT code. rev-vdW-DF2 made the structures and vibrations, from starts that learned potentials proposed, and r²SCAN+rVV10, optB88-vdW and RPBE are single points on those structures. optB88-vdW is close kin to rev-vdW-DF2, so their agreement shows little, and RPBE has no dispersion, so it binds large fragments too weakly. A star marks what is adsorbed. Each fragment is alone in its cell on a clean face, where a film that grows is crowded and rough. Energies are electronic, with no zero-point energy unless they say so. The slab is Al60Cu55, with its lowest 80 atoms held, in a cell of 1.23 nm² by 30 Å, with a dipole correction. Its k-mesh is 2×2 shifted for structures and 3×3 shifted for energies, which are extrapolated from a Gaussian smearing of 0.2 eV. Each energy had a search for lower electronic states. rev-vdW-DF2's also tested for a magnet, and the other methods have spin only where it found one. Wavenumbers are with the slab held still, so by the reduced mass the stretch of a bond to one of its atoms is too low, by up to about half where that atom is much the lighter. Reactants and products are each at their lowest found, and apart, from runs that aren't among those timed here. For a metal complex that any cycle doses, a whole silane, H2, O2, O3 and N2O, that is only among the forms in which it lands from the gas. Atoms count as bonded within 1.22 times the sum of their covalent radii plus 0.1 Å, and hollows of different stacking aren't told apart.", "search": "The learned potential PET-MAD began 36 scans and 80 guesses with the bonds half made, and refined the lowest, which it also tried at 24 other places. Another learned potential climbed from 32 copies of the lowest tops. DFT tried 1 of the lowest paths, and a lower one may exist. Moves between sites and conformers are taken to be faster than the step. One calculator jumped between all these structures, which is the likely cause of any warning on its trajectory's energy.", "known_errors": ["Against 15 barriers of small molecules on Ru, Rh, Ir and NiAl, derived from measurements (three are those of functionals that match molecular beams, one of them RPBE), the mean absolute error was 0.41 eV (46% of the mean size) in rev-vdW-DF2, 0.50 (55%) in r²SCAN+rVV10, 0.35 (39%) in optB88-vdW and 0.16 (18%) in RPBE. On average rev-vdW-DF2 put the 7 from the gas 0.56 eV (77%) too low, the 5 splittings on the surface 0.29 eV (31%) too low and the 3 recombinations 0.28 eV (22%) too high. In rev-vdW-DF2, 29 differences between them of over 0.2 eV (0.87 on average) were 58% off, and 86% had the right sign. So rev-vdW-DF2 missed our pass mark (0.2 eV and 25%, with differences under 50% off and 85% right in sign). RPBE met it. Trends between faces are barely tested. No measured case had a halogen, a precursor or a large ligand, or was on Mo or a silicide.", "In all 26 whole reactions that were checked against tabulated enthalpies (of metal halides, carbonyls and RuO₄), all four methods put the way from the gaseous precursor to the film too far uphill, by a mean 1.6 to 1.9 eV a molecule (47% to 57% of the mean size). Their spread doesn't show this error, and how it's shared among the steps is unknown.", "A random 162 steps were searched again on PET-MAD alone, about three times as hard and from another seed. In rev-vdW-DF2 its top was over 0.1 eV lower (about 14% of a typical barrier) in 24, and that much higher in 11. Only 10 of the lower ones were converged saddles that lead to the products, and those were at most 0.5 eV lower.", "As a test of the program alone, VASP made r²SCAN+rVV10 single points on the same structures for 1099 steps of smaller fragments without spin. Its barriers differed from our DFT code's by a mean 0.004 eV (0.6% of their mean size), and by at most 0.03."], "outcome": "On the lowest proposed path DFT couldn't converge this step's saddle, so the barrier is only an estimate, which may be too high or too low. The top is no stationary point: DFT relaxed it with its reacting coordinates held where PET-MAD's path was highest, and with springs on any other bond within the adsorbate that was about to part. ", "reaction_energy_eV": {"rev-vdW-DF2": 0.65, "r²SCAN+rVV10": 0.9, "optB88-vdW": 0.52, "RPBE": 0.49, "range": "0.41 eV, 64% of their mean size (0.38 eV without RPBE)", "signs": "agree"}, "in_rev-vdW-DF2": {"apart": {"Al(C2H5)3*": "Al to 2 Al and 1 Cu; C to 1 Al (×2)", "CuI*": "Cu to 3 Al and 2 Cu; I to 1 Al", "Al(C2H5)3I*": "C to 1 Al; I to 1 Al", "Cu*": "Cu to 3 Al and 2 Cu"}, "at_the_top": {"bonds_to_the_slab_Å": {"Al1–Cu(s)": [2.49], "Al1–Al(s)": [2.78, 3.17], "C16–Al(s)": [2.1], "Cu23–Cu(s)": [2.42, 2.58], "Cu23–Al(s)": [2.49, 2.54, 2.6], "I24–Al(s)": [2.82, 2.99]}, "own_bonds_Å": {"Al1–C2": 2.02, "C2–C5": 1.53, "Al1–C9": 2.0, "C9–C12": 1.53, "Al1–C16": 2.42, "C16–C19": 1.54}, "bader_charge_e": -1.35, "bader_charges_e": {"Al1": 2.04, "C2": -0.64, "C5": 0.03, "C9": -0.63, "C12": 0.03, "C16": -0.75, "C19": 0.02, "Cu23": -0.5, "I24": -0.64}, "work_function_eV": {"clean": 4.09, "with_it": 4.15}, "d_band_centre_of_the_bonded_atoms_when_clean_eV": -3.54, "largest_move_of_a_slab_atom_Å": 0.34, "wavenumbers_cm-1": "5 42 46 58 59 74 81 84 96 100 109 118 128 140 149 154 172 183 208 215 237 250 275 323 388 490 527 588 594 599 874 890 898 922 936 957 975 985 993 1143 1158 1163 1169 1198 1216 1344 1354 1356 1360 1384 1408 1429 1434 1438 1442 1448 1452 2709 2866 2881 2900 2906 2913 2916 2920 2924 2962 2963 2971 2987 2989 2992"}}, "notes": ["In rev-vdW-DF2, r²SCAN+rVV10 the top lies below the reactants or the products, so the barrier is only the rise to the higher of those."], "run_times": ["a search for a fragment's poses with the learned potential PET-MAD (137 atoms): 5,011 s on 16 vCPUs (Intel Xeon).", "a search for a step's saddles with the learned potential PET-MAD (139 atoms): 6,549 s on 16 vCPUs (Intel Xeon).", "rev-vdW-DF2 search for a saddle and its ends in our DFT code, with the learned potential PET-MAD choosing the steps (139 atoms): 1,748 s on 16 vCPUs (Intel Xeon).", "rev-vdW-DF2 relaxation of a slab in our DFT code (115 atoms): 109 s on 16 vCPUs (Intel Xeon).", "rev-vdW-DF2 single point on a slab in our DFT code, with a search for lower electronic states, 3 runs (115 to 139 atoms): 36 to 568 s each on 16 vCPUs (AMD EPYC, Intel Xeon).", "r²SCAN+rVV10 single point on a slab in our DFT code, with a search for lower electronic states, 2 runs (115 to 139 atoms): 228 to 523 s each on 16 vCPUs (AMD EPYC, Intel Xeon).", "optB88-vdW single point on a slab in our DFT code, with a search for lower electronic states, 2 runs (115 to 139 atoms): 100 to 135 s each on 16 vCPUs (AMD EPYC, Intel Xeon).", "RPBE single point on a slab in our DFT code, with a search for lower electronic states, 2 runs (115 to 139 atoms): 71 to 85 s each on 16 vCPUs (AMD EPYC).", "searches for saddles and their ends with a learned potential, and not DFT (139 atoms): 38 s on one shared H100.", "rev-vdW-DF2 force constants of an adsorbate by finite differences in our DFT code, 4 runs (139 atoms): 794 to 2,423 s each on 16 vCPUs (AMD EPYC, Intel Xeon)."]}